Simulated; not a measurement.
{"formula": "HfZrTiNi2Pd2As4", "space_group": "Pm", "property": "plasma frequency and Fermi velocity", "method": {"name": "r²SCAN", "program": "The DFT code and BoltzTraP2 26.3.1", "known_error": "In our tests on 28 metals, its plasma frequencies missed the measured ones by 13% in the median and were mostly too high, most of all in the magnets Fe and FeSn, at 1.7 and 2.6 times the measured."}, "notes": ["BoltzTraP2 interpolated the bands from 819 irreducible k-points. The sums over the Fermi surface are at 300 K, without spin–orbit coupling. The plasma frequency is Drude's, unscreened. All electrons are taken to have one mean free path λ, which isn't calculated. Correlations that make electrons heavier are left out."], "caution": "Some of these results are doubtful; see the notes after them.", "values": {"plasma_frequency_eV": 1.18, "rms_fermi_velocity_1e5_m_per_s": 2.56, "resistivity_times_mean_free_path_1e-16_ohm_m2": 97.4, "lowest_plasma_frequency_eV": 1.05, "highest_plasma_frequency_eV": 1.36, "resistivity_times_mean_free_path_along_best_axis_1e-16_ohm_m2": 75.6, "resistivity_times_mean_free_path_along_worst_axis_1e-16_ohm_m2": 130}, "structure": {"cell": {"a": 6.389, "b": 3.814, "c": 7.468, "beta": 91.13}, "sites": [["Hf", "1a", 0, 0, 0], ["Zr", "1b", 0.4419, 0.5, 0.4987], ["Ti", "1a", 0.5054, 0, 0.8645], ["Ni", "1a", 0.1136, 0, 0.633], ["Ni", "1b", 0.833, 0.5, 0.7387], ["Pd", "1a", 0.6072, 0, 0.2488], ["Pd", "1b", 0.3167, 0.5, 0.1231], ["As", "1a", 0.1787, 0, 0.3241], ["As", "1a", 0.7406, 0, 0.574], ["As", "1b", 0.2118, 0.5, 0.798], ["As", "1b", 0.7162, 0.5, 0.0411]], "relaxed_in": "r²SCAN", "starting_structure": "a calculated one from the Open Quantum Materials Database"}, "ground_state": {"method": "r²SCAN", "program": "dft", "energy_above_hull_meV_per_atom": 29, "magnetic_order": "none"}, "notes_on_the_results": {"notes": ["The plasma frequency is 1.36 eV at 11° from [101], 1.12 along b and 1.05 at 2° from [10−1], with a root mean square of 1.18. On their own k-mesh, these sums have 0.13 states per eV and atom at the Fermi level.", "The resistivity times λ is 75.6 × 10⁻¹⁶ Ω m² at 11° from [101], 102 along b and 130 at 2° from [10−1], with a harmonic mean of 97.4.", "In this method it has few carriers, whose number rests on a slight overlap of the bands, so these figures are only rough."]}, "run_times": {"this_property": ["r²SCAN single point with band energies, 5 runs (11 atoms, 240 k-points): from 27 s (bands at 120 k-points) to 68 s (bands at 819 k-points) on 16 vCPUs (Intel Xeon), summing to 4.5 min.", "BoltzTraP2, band interpolation and Boltzmann transport, 3 runs (11 atoms, 4 bands): from 3 s (120 irreducible k-points) to 4 s (819 irreducible k-points) on 4 vCPUs (AMD EPYC), summing to 10 s.", "Together these used 73 vCPU-minutes."]}}